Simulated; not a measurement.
{"formula": "CsLi2TeI", "space_group": "I4mm", "property": "effective masses", "method": {"name": "r²SCAN+rVV10 without spin–orbit coupling or phonons, as the bare bands' conductivity masses, averaged over each edge's carriers at 300 K", "program": "The DFT code and BoltzTraP2 26.3.1", "known_error": "In our tests against HSE06 with spin–orbit coupling, r²SCAN's mean masses were 8% off for the electrons of 12 semiconductors and 13% off for the holes of nine, which were mostly too light."}, "notes": ["A carrier's mass is the harmonic mean over directions.", "The distance to the next band is the least at one k-point, among the states within 0.1 eV of the edge.", "Spin–orbit coupling on its heavy atoms can change the masses markedly.", "Coordinates of k are in the reciprocal axes of the conventional cell.", "The remaining notes are on the crystal's structure and ground state.", "The gap in r²SCAN+rVV10 is typically 20 to 30% too narrow, by our tests.", "With spin–orbit coupling a gap in r²SCAN+rVV10 is usually too narrow, so it needn't be nearer the real one than the gap without."], "caution": "Some of these results are doubtful; see the notes after them.", "structure": {"cell": {"a": 4.654, "c": 15.233}, "sites": [["Cs", "2a", 0, 0, 0], ["Li", "4b", 0, 0.5, 0.2295], ["Te", "2a", 0, 0, 0.639], ["I", "2a", 0, 0, 0.3441]], "relaxed_in": "r²SCAN+rVV10", "starting_structure": "a calculated one from the Alexandria database"}, "values": {"electron_mass_mₑ": 0.44, "electron_masses_by_direction_mₑ": {"in the ab plane": 0.42, "along c": 0.51}, "electron_density_of_states_mass_mₑ": 0.44, "effective_density_of_conduction_states_at_300_K_per_cm3": 7.2e+18, "conduction_bottom_at": "zone-boundary point k = (0, 0, 1)", "distance_to_the_next_conduction_band_eV": 0.52, "hole_mass_mₑ": 1.6, "hole_masses_by_direction_mₑ": {"in the ab plane": 1.1, "along c": 27}, "hole_density_of_states_mass_mₑ": 8.0, "effective_density_of_valence_states_at_300_K_per_cm3": 5.6e+20, "valence_top_at": "near k = (0.4, 0, 1)", "distance_to_the_next_valence_band_eV": 0.0}, "ground_state": {"method": "r²SCAN+rVV10", "program": "dft", "energy_above_hull_meV_per_atom": 55, "magnetic_order": "none"}, "notes_on_the_results": {"notes": ["With spin–orbit coupling the valence top is at Γ, so the holes' masses may differ from these."]}, "run_times": {"this_property": ["r²SCAN+rVV10 single point with band energies, 3 runs (5 atoms, 75 k-points): from 5 s (bands at 1 k-point) to 9 s (bands at 48 k-points) on 4 vCPUs (Intel Xeon), summing to 20 s.", "r²SCAN+rVV10 single point with band energies, 4 runs (5 atoms, 75 k-points): from 9 s (bands at 231 k-points) to 14 s (bands at 320 k-points) on 16 vCPUs (Intel Xeon), summing to 48 s.", "BoltzTraP2, band interpolation and Boltzmann transport (5 atoms, 4 bands, 495 irreducible k-points): 19 s on 4 vCPUs (Intel Xeon).", "Together these used 15 vCPU-minutes."]}}